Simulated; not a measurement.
{"formula": "Ni3FeSe4", "space_group": "P-43m", "property": "phonon spectrum", "method": {"name": "harmonic phonons by finite displacements in r²SCAN", "program": "Our DFT code for the forces and phonopy 4.13 for the interpolation, with our own scripts for the force constants and sums", "known_error": "In our tests of r²SCAN, 11 of 136 crystals with a measured structure had an imaginary mode, and in 7 crystals whose lowest mode was at 20i to 73i cm⁻¹, VASP's lay within 9 cm⁻¹ of it."}, "notes": ["The force constants are from frozen waves at 4 distinct wavevectors, on a superlattice that is at least 10 Å across.", "The electrons are smeared by 0.15 eV, which weakens any anomaly that comes from the Fermi surface.", "The zone's boundary is listed only where a wave doubles the cell.", "The forces are those of its calculated ferrimagnetic order at 0 K.", "The k-points can move a metal's low modes far: in our tests a denser mesh raised one by half in one metal, and made a large imaginary one real in another.", "The dispersion's lines are in the reciprocal axes of the conventional cell, and run from Γ up to the wave that doubles the primitive cell. A point with * is interpolated, which is least sure for the lowest branches, and can make a real mode imaginary.", "A negative frequency is an imaginary one.", "The remaining notes are on the crystal's structure and ground state.", "Without a U, r²SCAN can turn an insulating sulfide or selenide with moments into a metal, as r²SCAN did GaV₄S₈ in our tests, though most such metals had no gap in HSE06 either.", "r²SCAN can give a metal moments that are too large, or that the real one lacks, and can choose the wrong order."], "caution": "Some of these results are doubtful; see the notes after them.", "structure": {"cell": {"a": 5.376}, "sites": [["Ni", "3c", 0, 0.5, 0.5], ["Fe", "1b", 0.5, 0.5, 0.5], ["Se", "4e", 0.2481, 0.2481, 0.2481]], "relaxed_in": "r²SCAN", "starting_structure": "a calculated one from the Open Quantum Materials Database"}, "values": {"has_imaginary_modes": true, "most_imaginary_frequency_cm-1": -136, "most_imaginary_at": "R", "highest_frequency_cm-1": 293, "optical_frequencies_at_gamma_cm-1": [81, 81, 81, 124, 124, 124, 182, 182, 182, 186, 191, 191, 228, 228, 228, 241, 241, 241, 292, 292, 292], "frequencies_at_zone_boundary_cm-1": {"R": [-136, 46, 46, 46, 82, 82, 82, 92, 92, 163, 163, 163, 213, 213, 213, 218, 233, 233, 233, 233, 233, 275, 275, 275], "X": [40, 40, 63, 63, 77, 83, 121, 121, 121, 156, 178, 183, 183, 187, 208, 230, 230, 230, 233, 239, 239, 278, 292, 292], "M": [42, 51, 65, 65, 82, 82, 99, 113, 124, 159, 159, 177, 185, 210, 210, 228, 231, 234, 234, 234, 235, 275, 275, 293]}, "dispersion_cm-1": {"(ζ, 0, 0)": {"ζ = 0": [0, 0, 0, 81, 81, 81, 124, 124, 124, 182, 182, 182, 186, 191, 191, 229, 229, 229, 241, 241, 241, 292, 292, 292], "ζ = 1/8*": [13, 13, 27, 79, 79, 80, 124, 124, 124, 176, 182, 182, 186, 191, 195, 229, 229, 229, 240, 241, 241, 290, 292, 292], "ζ = 1/4*": [25, 25, 52, 73, 73, 79, 123, 123, 125, 167, 182, 182, 183, 189, 201, 229, 229, 229, 238, 240, 240, 285, 292, 292], "ζ = 3/8*": [35, 35, 66, 66, 73, 77, 122, 122, 123, 159, 179, 183, 183, 187, 206, 230, 230, 230, 235, 240, 240, 280, 292, 292], "ζ = 1/2": [40, 40, 63, 63, 77, 83, 121, 121, 121, 156, 178, 183, 183, 187, 208, 230, 230, 230, 233, 239, 239, 278, 292, 292]}, "(ζ, ζ, 0)": {"ζ = 0": [0, 0, 0, 81, 81, 81, 124, 124, 124, 182, 182, 182, 186, 191, 191, 229, 229, 229, 241, 241, 241, 292, 292, 292], "ζ = 1/8*": [18, 21, 36, 77, 78, 78, 123, 124, 124, 175, 177, 182, 186, 193, 196, 229, 229, 229, 239, 240, 240, 290, 290, 292], "ζ = 1/4*": [35, 40, 62, 69, 72, 73, 120, 121, 123, 165, 168, 181, 184, 198, 202, 229, 230, 230, 236, 239, 239, 284, 284, 292], "ζ = 3/8*": [46, 47, 65, 66, 72, 79, 109, 117, 123, 160, 161, 178, 185, 205, 208, 230, 231, 232, 232, 236, 237, 278, 278, 293], "ζ = 1/2": [42, 51, 65, 65, 82, 82, 99, 113, 124, 159, 159, 177, 185, 210, 210, 228, 231, 234, 234, 234, 235, 275, 275, 293]}, "(ζ, ζ, ζ)": {"ζ = 0": [0, 0, 0, 81, 81, 81, 124, 124, 124, 182, 182, 182, 186, 191, 191, 229, 229, 229, 241, 241, 241, 292, 292, 292], "ζ = 1/8*": [24, 24, 43, 76, 76, 77, 122, 124, 124, 175, 175, 177, 188, 196, 196, 229, 229, 229, 239, 240, 240, 290, 290, 290], "ζ = 1/4*": [41, 41, 66, 67, 67, 71, 96, 122, 122, 166, 166, 167, 194, 203, 203, 230, 231, 231, 232, 239, 239, 284, 284, 284], "ζ = 3/8*": [-90, 49, 49, 53, 66, 66, 83, 110, 110, 163, 163, 163, 204, 210, 210, 224, 232, 233, 233, 236, 236, 278, 278, 278], "ζ = 1/2": [-136, 46, 46, 46, 82, 82, 82, 92, 92, 163, 163, 163, 213, 213, 213, 218, 233, 233, 233, 233, 233, 275, 275, 275]}}, "density_of_states": {"bin_width_cm-1": 20, "percent_of_modes": [0, 2, 8, 13, 3, 5, 6, 1, 10, 7, 6, 24, 1, 4, 8], "percent_imaginary": 0.5}, "mean_frequency_cm-1": null, "zero_point_energy_meV_per_atom": null, "vibrational_entropy_J_per_K_mol_atoms": null, "isochoric_heat_capacity_J_per_K_mol_atoms": null}, "ground_state": {"method": "r²SCAN", "program": "our DFT code", "energy_above_hull_meV_per_atom": 37, "magnetic_order": "ferrimagnetic"}, "notes_on_the_results": {"notes": ["The imaginary modes weren't calculated again with more k-points, although too few can make one where the bands are steep.", "There are imaginary modes at 1 of the 4 wavevectors that were calculated. The lowest calculated mode is 136i cm⁻¹ at R. It has 60% of its kinetic energy on Ni and 40% on Se. Ni moves furthest. So in r²SCAN the crystal would distort at 0 K, but that functional can invent such a mode in a magnetic metal. In our test it gave a stable ferromagnet (hcp Co) a mode of about 250i cm⁻¹ in two codes, where PBEsol has a real one at 266 cm⁻¹.", "The sums over the modes don't count as values, since they need every mode to be real. With every imaginary mode, which is 0.5% of all, taken as a real one of the same size, the sums over the zone give a mean frequency of 169 cm⁻¹, a zero-point energy of 31.4 meV per atom, and at 298 K an entropy of 34.8 and a heat capacity of 23.4 J/(K·mol of atoms). The lowest gap in the spectrum runs from 128 to 156 cm⁻¹."]}, "run_times": {"this_property": ["Our DFT code, r²SCAN single point (8 atoms, 864 k-points, spin-polarised): 33 s on 4 vCPUs (AMD EPYC).", "Our DFT code, r²SCAN single point, 15 runs (spin-polarised): from 63 s (8 atoms, 864 k-points) to 4.5 min (16 atoms, 432 k-points) on 16 vCPUs (AMD EPYC), summing to 41 min.", "phonopy, phonon spectrum and thermal properties from given force constants (8 atoms): 2 s on 4 vCPUs (AMD EPYC).", "phonopy, phonon density of states from given force constants (8 atoms): 2 s on 4 vCPUs (AMD EPYC).", "phonopy, phonon dispersion from given force constants (8 atoms): 2 s on 4 vCPUs (AMD EPYC).", "Together these used 11 vCPU-hours."]}}